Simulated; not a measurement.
{"formula": "Y2NiCu3Ga4", "space_group": "P-4m2", "property": "electron–phonon coupling and superconductivity", "method": {"name": "Harmonic phonons and their coupling to the electrons by linear response in r²SCAN, without spin–orbit coupling, and then the isotropic Eliashberg equations, with an assumed μ* of 0.13, the conventional value (arXiv:cond-mat/9604124), which we take at the phonons' root mean square energy", "program": "dft", "known_error": "In our tests on 39 superconductors it gave 0.3 to 5.5 times the measured transition temperature, and typically 1.3 times, on 20 its λ was typically 1.5 times the value inferred from experiment, and a few metals that hardly superconduct, or don't, got transitions of up to 12 K."}, "notes": ["The mesh of phonons stands for a supercell 12 Å wide. The electrons' smearing of 0.4 eV, with which the phonons were calculated, can hide a weak charge-density wave. For the sums over the Fermi surface, the phonons and their coupling were interpolated onto a much denser mesh.", "Our own script gets the gap at 0 K, which is Δ and not 2Δ, from the isotropic transition by Mitrović's fit, the coherence length from that gap, and the penetration depth from λ and the plasma energy, as means over directions for a crystal without defects."], "caution": "Some of these results are doubtful; see the notes after them.", "structure": {"cell": {"a": 4.075, "c": 9.992}, "sites": [["Y", "2g", 0, 0.5, 0.2448], ["Ni", "1a", 0, 0, 0], ["Cu", "1b", 0.5, 0.5, 0], ["Cu", "2g", 0, 0.5, 0.6369], ["Ga", "1c", 0.5, 0.5, 0.5], ["Ga", "1d", 0, 0, 0.5], ["Ga", "2g", 0, 0.5, 0.8752]], "relaxed_in": "r²SCAN", "starting_structure": "a calculated one from the Alexandria database"}, "values": {"electron_phonon_coupling_lambda": 0.48, "lambda_by_the_element_that_moves": {"Y": 0.11, "Ni": 0.05, "Cu": 0.14, "Ga": 0.18}, "three_lowest_branches_share_of_lambda_percent": 31, "most_strongly_coupled_share_of_the_zone_that_gives_half_of_lambda_percent": 46, "superconducting_temperature_K": 0.65, "superconducting_temperature_at_other_mu_star_K": {"0.10": 1.2, "0.16": 0.31}, "superconducting_temperature_anisotropic_K": 0.7, "superconducting_temperature_by_mcmillans_formula_K": 0.77, "superconducting_temperature_by_allen_and_dynes_formula_K": 0.79, "superconducting_gap_meV": 0.1, "london_penetration_depth_nm": 46, "coherence_length_nm": 840, "sommerfeld_coefficient_with_phonon_enhancement_mJ_per_K2_per_mol_of_formula_units": 17, "states_of_both_spins_at_fermi_level_per_eV_per_atom": 0.49, "plasma_energy_eV": 5.2, "root_mean_square_fermi_speed_1e6_m_per_s": 0.59, "coupling_weighted_logarithmic_mean_phonon_energy_meV": 12, "coupling_weighted_root_mean_square_phonon_energy_meV": 15, "lambda_times_mean_square_phonon_energy_meV2": 110, "phonon_energy_below_which_half_of_lambda_lies_meV": 12, "highest_phonon_energy_meV": 32}, "ground_state": {"method": "r²SCAN", "program": "dft", "energy_above_hull_meV_per_atom": 25, "magnetic_order": "none"}, "notes_on_the_results": {"notes": ["The anisotropic transition temperature is from equations that let the gap vary over the Fermi surface, and follow the density of states away from the Fermi level. At a quarter of that temperature, the middle 90% of the states at the Fermi level have gaps of 0.081 to 0.124 meV, a spread of 41% of their mean. With a transition under 1 K, that spread is unsure, and isn't among the values.", "With an eighth of the points on the mesh for the Fermi surface, λ comes out within 1%, and the transition within 0.1 K. The full mesh's density of states is within 3% of the converged one. The phonons' own mesh wasn't refined. At q = (0, 0, 0.5), q = (0.5, 0, 0.5) and q = (0.5, 0.5, 0.5) in the reciprocal axes of the cell that is given, where a distortion would double the primitive cell, the phonons are merely interpolated, so an instability there could be missed."]}, "run_times": {"this_property": ["r²SCAN single point, 2 runs (10 atoms): 14 s (64 k-points) and 51 s (576 k-points) on 4 vCPUs (Intel Xeon).", "r²SCAN relaxation (10 atoms, 256 k-points, 2 steps): 12 s on 16 vCPUs (Intel Xeon).", "r²SCAN DFPT electron–phonon coupling with its ground state, Boltzmann resistivity and Eliashberg equations (10 atoms, 216 k-points, 8-point q-mesh, 4,096-point fine k- and q-mesh): 39 min on 60 vCPUs (Intel Xeon).", "Together these used 40 vCPU-hours."]}}